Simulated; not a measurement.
{"material": "Pb(001) on Al₂O₃(11−20) (corundum structure)", "family": "metal films on oxides and halides", "design": {"metal": "Pb(001)", "substrate": "Al2O3(11-20)"}, "interface": "Pb(001) on Al₂O₃(11−20) (corundum structure)", "metal_structure": "fcc", "model": "A clean film on a clean face, at 0 K. It is strained to a common cell with at least six of its atoms to a layer, and never to a smaller one or a multiple of that, even where the two lattices match, so it usually meets the face at many different sites. The work of adhesion is the work to part them, or twice the metal's surface energy if that is less. The contact angle follows from it by the Young–Dupré equation.", "method": "r²SCAN+rVV10 with PAW at 450 eV, in the DFT code. The learned potential PET-MAD searched for the face's reconstruction and the film's placing, and DFT relaxed the lowest that it found, with the ceramic's lower half held and the film's outer layers rigid. There is no dipole correction. Each material's crystal and surface energy, and an insulator's band edges, were calculated once beforehand, and aren't among this design's timed runs.", "check_against_measurements": {"summary": "The work of adhesion was compared with published wetting, mostly read at second hand (Harding 1970, Ogino 1973, Li 1992, Gladkikh 2015, and others). Nearly all is of liquid drops, whose works were divided by 0.78, the median ratio of the liquids' measured tensions to the calculated surface energies. On 46 pairs, changes were 0.73 J/m² off, against 0.84 for predicting none, but changes of substrate alone were no better than predicting none, and Fe, Co and Ni on silica came out about 1 J/m² too low. So the least change is supported only for a change of metal. A single contact angle, fitted to all pairs, does better, at 0.60. Pairs that reacted in the laboratory were left out, though some are allowed here, such as Ti on MgO. The angle was not scored, and the height and the barrier are unchecked. Three pairs that were found later, on Y₂O₃ and BaTiO₃, were missed by 0.4 to 0.6 J/m², and leave those figures nearly as they are. Only 16 of the listed crystals were compared, so the rest are unchecked, as are films of Sb, Bi and compounds.", "properties": {"work of adhesion": {"bar": "missed, with an error in a change of 0.73 J/m² where at most 0.45 was allowed, and 73% of signs right where 80% were needed", "least_change_taken_as_resolved": "0.8 J/m²"}}, "failed": {"a work of adhesion's change between two substrates": "an error in a change of 0.68 J/m², against a bar of 0.45 and 0.60 for predicting no change"}}, "work_of_adhesion_J_per_m2": 0.45, "work_to_part_J_per_m2": 0.45, "work_to_part_before_sides_relax_J_per_m2": 0.49, "work_to_part_by_PET_MAD_J_per_m2": 0.23, "given_back_as_sides_relax_J_per_m2": {"film": 0.01, "ceramic": 0.03}, "contact_angle_degrees": 92, "metal_surface_energy_J_per_m2": 0.47, "ceramic_surface_energy_mean_of_both_faces_J_per_m2": 2.51, "first_layer_above_highest_ceramic_atom_angstrom": 2.5, "first_layer_to_nearest_ceramic_atom": {"Pb–O": {"least_angstrom": 2.5, "mean_angstrom": 3.01, "film_atoms": 6, "film_atoms_near_the_least": 1, "near_means_within_angstrom": 0.35}, "Pb–Al": {"least_angstrom": 3.43, "mean_angstrom": 3.6, "film_atoms": 6, "film_atoms_near_the_least": 5, "near_means_within_angstrom": 0.35}}, "in_the_top_angstrom_of_a_cell_of_the_bare_face": "3 O and 4 Al", "area_angstrom2": 71.2, "film_principal_strains": [0.036, -0.0669], "angle_as_laid_between_film_shortest_in_plane_bond_and_face_shortest_repeat_degrees": 0.0, "k_mesh": [4, 3, 1], "electron_barrier_with_HSE06_edges_eV": 2.62, "ceramic_HSE06_gap_on_its_mesh_eV": 8.16, "barrier_range_over_the_middle_atoms_eV": 0.34, "barrier_definition": "The bulk's HSE06 conduction edge, lined up on the electrostatic potential at the slab's middle atoms, less the slab's r²SCAN+rVV10 Fermi level. The range is the span of those atoms' line-ups. That span is between single sites of a thin, relaxed slab, and isn't the mean's error. In 173 test designs the innermost atoms alone moved the mean by at most about 0.25 eV.", "bulk_HSE06_and_r2SCAN_edges_seconds_on_16_CPUs": 27, "structure_relaxed_by_PET_MAD": {"cell_angstrom": [[-6.986, 0.0, 0.0], [-1.041, -10.188, 0.0], [0.0, 0.0, 30.642]], "elements": ["O", "O", "O", "O", "O", "O", "Al", "Al", "Al", "Al", "Al", "Al", "Al", "Al", "O", "O", "O", "O", "O", "O", "O", "O", "O", "O", "O", "O", "Al", "Al", "Al", "Al", "Al", "Al", "Al", "Al", "O", "O", "O", "O", "O", "O", "O", "O", "O", "O", "O", "O", "Al", "Al", "Al", "Al", "Al", "Al", "Al", "Al", "O", "O", "O", "O", "O", "O", "O", "O", "O", "O", "O", "O", "Al", "Al", "Al", "Al", "Al", "Al", "Al", "Al", "O", "O", "O", "O", "O", "O", "Pb", "Pb", "Pb", "Pb", "Pb", "Pb", "Pb", "Pb", "Pb", "Pb", "Pb", "Pb", "Pb", "Pb", "Pb", "Pb", "Pb", "Pb", "Pb", "Pb", "Pb", "Pb", "Pb", "Pb"], "positions_angstrom": [[-2.269, -5.097, 5.5], [-1.748, -0.003, 5.5], [-4.524, -3.286, 5.752], [-5.044, -8.379, 5.752], [-6.476, -1.809, 5.753], [-6.997, -6.903, 5.753], [-2.913, -3.767, 6.387], [-3.434, -8.861, 6.387], [-1.103, -1.332, 6.388], [-1.623, -6.426, 6.388], [-4.738, -1.608, 6.476], [-5.259, -6.702, 6.476], [-6.262, -3.488, 6.475], [-6.782, -8.582, 6.475], [-1.038, -3.317, 7.044], [-1.558, -8.411, 7.044], [-2.978, -1.778, 7.046], [-3.499, -6.872, 7.046], [-5.76, -5.094, 7.277], [-5.24, -0.0, 7.277], [-5.5, -2.548, 7.971], [-6.021, -7.641, 7.971], [-0.75, -0.761, 8.097], [-1.271, -5.855, 8.097], [-3.264, -4.333, 8.097], [-3.785, -9.427, 8.097], [-6.073, -1.021, 8.82], [-6.594, -6.115, 8.82], [-4.927, -4.073, 8.821], [-5.447, -9.167, 8.821], [-1.46, -4.03, 8.76], [-1.98, -9.124, 8.76], [-2.555, -1.064, 8.76], [-3.076, -6.158, 8.76], [-6.75, -4.314, 9.521], [-7.271, -9.407, 9.521], [-4.249, -0.78, 9.521], [-4.77, -5.874, 9.521], [-2.007, -2.547, 9.713], [-2.527, -7.641, 9.713], [-2.267, -5.094, 10.301], [-1.747, 0.001, 10.299], [-4.515, -3.335, 10.504], [-5.037, -8.426, 10.504], [-6.485, -1.759, 10.503], [-7.005, -6.853, 10.506], [-2.814, -3.606, 11.213], [-3.338, -8.7, 11.21], [-1.201, -1.486, 11.211], [-1.721, -6.58, 11.214], [-4.665, -1.518, 11.152], [-5.185, -6.611, 11.153], [-6.338, -3.574, 11.151], [-6.858, -8.669, 11.149], [-1.009, -3.31, 11.904], [-1.531, -8.401, 11.9], [-3.005, -1.782, 11.898], [-3.523, -6.876, 11.903], [-5.762, -5.092, 12.044], [-5.242, 0.002, 12.041], [-5.499, -2.544, 12.766], [-6.018, -7.636, 12.771], [-0.788, -0.778, 12.96], [-1.31, -5.883, 12.976], [-3.224, -4.309, 12.96], [-3.748, -9.401, 12.962], [-6.004, -0.945, 13.52], [-6.52, -6.039, 13.524], [-4.991, -4.143, 13.511], [-5.521, -9.237, 13.516], [-1.38, -3.884, 13.603], [-1.905, -9.004, 13.581], [-2.641, -1.202, 13.591], [-3.152, -6.284, 13.592], [-6.753, -4.37, 14.271], [-7.283, -9.464, 14.265], [-4.246, -0.712, 14.266], [-4.758, -5.805, 14.271], [-2.014, -2.541, 14.519], [-2.537, -7.651, 14.522], [-7.098, -14.671, 17.395], [-6.641, -11.282, 17.449], [-7.35, -18.06, 17.404], [-10.589, -14.695, 17.437], [-10.114, -11.276, 17.406], [-10.833, -18.053, 17.166], [-8.96, -16.376, 19.804], [-8.608, -12.97, 19.827], [-8.231, -9.558, 19.799], [-5.484, -16.398, 19.798], [-5.122, -12.998, 19.833], [-4.756, -9.58, 19.806], [-7.042, -14.66, 22.665], [-6.695, -11.264, 22.665], [-7.389, -18.056, 22.665], [-10.535, -14.66, 22.665], [-10.188, -11.264, 22.665], [-10.882, -18.056, 22.665], [-8.962, -16.358, 25.142], [-8.615, -12.962, 25.142], [-8.268, -9.566, 25.142], [-5.469, -16.358, 25.142], [-5.122, -12.962, 25.142], [-4.775, -9.566, 25.142]]}, "structure_relaxed_by_DFT": {"cell_angstrom": [[-6.986, 0.0, 0.0], [-1.041, -10.188, 0.0], [0.0, 0.0, 30.642]], "elements": ["O", "O", "O", "O", "O", "O", "Al", "Al", "Al", "Al", "Al", "Al", "Al", "Al", "O", "O", "O", "O", "O", "O", "O", "O", "O", "O", "O", "O", "Al", "Al", "Al", "Al", "Al", "Al", "Al", "Al", "O", "O", "O", "O", "O", "O", "O", "O", "O", "O", "O", "O", "Al", "Al", "Al", "Al", "Al", "Al", "Al", "Al", "O", "O", "O", "O", "O", "O", "O", "O", "O", "O", "O", "O", "Al", "Al", "Al", "Al", "Al", "Al", "Al", "Al", "O", "O", "O", "O", "O", "O", "Pb", "Pb", "Pb", "Pb", "Pb", "Pb", "Pb", "Pb", "Pb", "Pb", "Pb", "Pb", "Pb", "Pb", "Pb", "Pb", "Pb", "Pb", "Pb", "Pb", "Pb", "Pb", "Pb", "Pb"], "positions_angstrom": [[-2.269, -5.097, 5.5], [-1.748, -0.003, 5.5], [-4.524, -3.286, 5.752], [-5.044, -8.379, 5.752], [-6.476, -1.809, 5.753], [-6.997, -6.903, 5.753], [-2.913, -3.767, 6.387], [-3.434, -8.861, 6.387], [-1.103, -1.332, 6.388], [-1.623, -6.426, 6.388], [-4.738, -1.608, 6.476], [-5.259, -6.702, 6.476], [-6.262, -3.488, 6.475], [-6.782, -8.582, 6.475], [-1.038, -3.317, 7.044], [-1.558, -8.411, 7.044], [-2.978, -1.778, 7.046], [-3.499, -6.872, 7.046], [-5.76, -5.094, 7.277], [-5.24, -0.0, 7.277], [-5.5, -2.548, 7.971], [-6.021, -7.641, 7.971], [-0.75, -0.761, 8.097], [-1.271, -5.855, 8.097], [-3.264, -4.333, 8.097], [-3.785, -9.427, 8.097], [-6.073, -1.021, 8.82], [-6.594, -6.115, 8.82], [-4.927, -4.073, 8.821], [-5.447, -9.167, 8.821], [-1.46, -4.03, 8.76], [-1.98, -9.124, 8.76], [-2.555, -1.064, 8.76], [-3.076, -6.158, 8.76], [-6.75, -4.314, 9.521], [-7.271, -9.407, 9.521], [-4.249, -0.78, 9.521], [-4.77, -5.874, 9.521], [-2.007, -2.547, 9.713], [-2.527, -7.641, 9.713], [-2.265, -5.092, 10.276], [-1.746, 0.001, 10.278], [-4.51, -3.33, 10.479], [-5.029, -8.426, 10.474], [-6.49, -1.761, 10.48], [-7.01, -6.855, 10.474], [-2.813, -3.604, 11.212], [-3.337, -8.7, 11.212], [-1.196, -1.483, 11.219], [-1.715, -6.579, 11.212], [-4.671, -1.515, 11.169], [-5.191, -6.614, 11.163], [-6.331, -3.573, 11.162], [-6.846, -8.67, 11.165], [-1.011, -3.308, 11.884], [-1.532, -8.403, 11.874], [-2.999, -1.78, 11.88], [-3.519, -6.875, 11.877], [-5.762, -5.093, 12.019], [-5.239, 0.0, 12.027], [-5.495, -2.545, 12.715], [-6.018, -7.64, 12.691], [-0.777, -0.767, 12.933], [-1.298, -5.868, 12.93], [-3.232, -4.323, 12.92], [-3.751, -9.406, 12.929], [-6.001, -0.962, 13.558], [-6.52, -6.064, 13.536], [-4.993, -4.142, 13.512], [-5.519, -9.222, 13.535], [-1.381, -3.904, 13.588], [-1.897, -9.019, 13.56], [-2.633, -1.186, 13.582], [-3.146, -6.26, 13.567], [-6.746, -4.367, 14.227], [-7.27, -9.444, 14.227], [-4.241, -0.718, 14.237], [-4.766, -5.828, 14.222], [-2.014, -2.548, 14.471], [-2.513, -7.638, 14.45], [-7.026, -14.673, 17.015], [-6.753, -11.362, 16.971], [-7.323, -18.03, 16.974], [-10.583, -14.727, 16.982], [-10.054, -11.192, 16.949], [-10.953, -18.079, 16.905], [-8.978, -16.388, 19.341], [-8.634, -12.983, 19.274], [-8.234, -9.558, 19.301], [-5.49, -16.374, 19.363], [-5.109, -12.974, 19.27], [-4.768, -9.6, 19.322], [-7.027, -14.67, 21.976], [-6.68, -11.274, 21.976], [-7.374, -18.066, 21.976], [-10.52, -14.67, 21.976], [-10.173, -11.274, 21.976], [-10.867, -18.066, 21.976], [-8.947, -16.368, 24.452], [-8.6, -12.972, 24.452], [-8.253, -9.576, 24.452], [-5.454, -16.368, 24.452], [-5.107, -12.972, 24.452], [-4.76, -9.576, 24.452]]}, "run_times": ["search of a film's placings with PET-MAD (104 atoms): 76 s on 16 vCPUs (AMD EPYC).", "r²SCAN+rVV10 relaxation of a slab, 5 runs (24 to 104 atoms): 39 to 324 s each on 16 vCPUs (AMD EPYC, Intel Xeon).", "r²SCAN+rVV10 levels of a slab (104 atoms): 58 s on 16 vCPUs (AMD EPYC)."]}